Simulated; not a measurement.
{"formula": "Ca2Ni4ZnGa3", "space_group": "P-4m2", "property": "orbital make-up of the electronic states", "method": {"name": "r²SCAN, with Löwdin's projections of the states", "program": "our DFT code", "known_error": "In our tests on 61 crystals, our DFT code and VASP agreed within 0.05 eV on a centre and 1 point on a share nine times in ten, but another choice of orbitals often changes a share by 10 to 60% of itself, and typically moves a centre by 0.1 eV, or by 0.3 for an early metal's d and 0.7 for a metal's p."}, "notes": ["Our DFT code projects the states on free atoms' orbitals, made orthogonal by Löwdin's method, and our own script averages over energy, so counts and shares are approximate.", "A shell's centre is the mean energy of the middle 80% of its filled states, over all its element's atoms, and its marks are the means around their 10% and 90% points. Its count includes its share of the bonds, so a formally empty shell has one too.", "In our tests against measurement (in arXiv:1505.05245 and arXiv:2007.11150), r²SCAN put the d states of Zn and Cd 1.6 to 3.2 eV too high.", "Energies are from the Fermi level, and states are counted down to −12 eV, or −17 for Zn 3d, Ga 4s and Ga 4p. A shell may have gaps between its marks, so its centre is a mean and needn't be a level. Weight in a distant band can pull a mark far out, and the centre too.", "Densities of states are of both spins, and are converged to about 5%, except beside narrow peaks and in dips. Those at the Fermi level are averaged over about 0.1 eV, so beside a steep edge they take in its tail.", "The rest of the states lies in shells that aren't named, such as most elements' outer s, or in no orbital, as between the atoms. Most metals' empty p shells aren't projected on, so their neighbours' counts and shares take in part of that weight.", "The empty d shell of Ca is projected on for the shares, and not for the counts.", "The d shell of Ca is wide enough to take in part of the neighbours' states, so its weight at the Fermi level can be too high."], "caution": "The crystal's structure or ground state is in some doubt; see the notes after the results.", "values": {"filled_shells": {"Ni 3d": {"electrons_per_atom": 9.0, "centre_eV": -1.87, "lower_mark_eV": -3.0, "upper_mark_eV": -1.1}, "Zn 3d": {"electrons_per_atom": 10.0, "centre_eV": -7.35, "lower_mark_eV": -7.5, "upper_mark_eV": -7.1}, "Ga 4s": {"electrons_per_atom": 1.5, "centre_eV": -6.74, "lower_mark_eV": -8.6, "upper_mark_eV": -2.7}, "Ga 4p": {"electrons_per_atom": 2.8, "centre_eV": -2.78, "lower_mark_eV": -5.5, "upper_mark_eV": -0.6}}, "states_at_the_fermi_level_per_eV_per_atom": 0.51, "mean_states_per_eV_per_atom_in_ranges_from_the_fermi_level": {"−1.5 to 0 eV": 0.83, "−0.3 to 0 eV": 0.49, "0 to 0.3 eV": 0.59, "0 to 1.5 eV": 0.5}, "shares_at_the_fermi_level_percent": {"Ni 3d": 41, "Ga 4p": 29, "Ca 3d": 12, "Ga 4s": 4, "the rest": 13}, "states_at_the_fermi_level_per_eV_per_atom_of_its_element": {"Ca 3d": 0.32, "Ni 3d": 0.52, "Zn 3d": 0.012, "Ga 4s": 0.069, "Ga 4p": 0.5}}, "structure": {"cell": {"a": 4.1, "c": 9.723}, "sites": [["Ca", "2g", 0, 0.5, 0.2467], ["Ni", "1a", 0, 0, 0], ["Ni", "1b", 0.5, 0.5, 0], ["Ni", "2g", 0, 0.5, 0.6321], ["Zn", "1c", 0.5, 0.5, 0.5], ["Ga", "1d", 0, 0, 0.5], ["Ga", "2g", 0, 0.5, 0.8761]], "relaxed_in": "r²SCAN", "starting_structure": "a calculated one from the Alexandria database"}, "ground_state": {"method": "r²SCAN", "program": "our DFT code", "energy_above_hull_meV_per_atom": 62, "magnetic_order": "ferromagnetic", "kind_of_order_is_decided_in_this_method": false}, "notes_on_the_results": {"notes": ["Within 1.5 eV of the Fermi level the density of states, per eV and atom and averaged over about 0.1 eV, is highest (3.91) at the lower end of that range. Within 1.5 eV of the Fermi level it is lowest (0.33) at the upper end of that range.", "The remaining notes are on the crystal's structure and ground state.", "The magnetic order is undecided, since the lowest states are too close to rank with confidence. DFT often gives a metal weak moments that the real one lacks, so this one's may not be real."]}, "run_times": {"this_property": ["Our DFT code, r²SCAN single point with density of states, 2 runs (10 atoms, 324 k-points, 1,792-point k-mesh for the density of states, spin-polarised): 90 s to 1.7 min each on 16 vCPUs (AMD EPYC).", "Of these, the runs added for the analysis of the shells (methods run: r²SCAN) used 28 vCPU-minutes.", "Of these, the runs added for the analysis of the Fermi level (methods run: r²SCAN) used 24 vCPU-minutes.", "A calculation may also rest on runs that weren't added for it."]}}